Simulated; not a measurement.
{"material": "amorphous Al₀.₉P₀.₁O₁.₆ on GaN", "family": "amorphous insulators on GaN and silicon carbide", "design": {"channel": "GaN", "host": "Al", "guest": "P", "share": 0.1, "nitrogen": 0}, "what": "one periodic stack of amorphous Al₀.₉P₀.₁O₁.₆ and GaN(0001), with two interfaces", "formula": "Al45Ga120H18N120O89P5", "method": "Quenched from the melt with the learned potential PET-MAD, and partly relaxed in r²SCAN with the channel's inner planes held. The barriers use this stack's line-up, HSE06 edges for the channel, and dielectric-dependent PBE0 edges for the vibrating glass. The channel is two mirrored halves, whose backs are capped with hydrogen and face each other across a gap.", "check_against_measurements": {"summary": "Barriers for holes were compared with 18 photoemission values from three groups, mostly of simple oxides on GaN. A change of insulator within one group's values was 0.63 eV off, against 1.03 eV for predicting no change, but among the metal oxides alone it was hardly better than predicting no change. Barriers for electrons failed the same check (1.6 eV off, no better than no change), and oxynitrides, the interface's own dipole and the other properties are unchecked.", "properties": {"barrier for holes": {"bar": "missed, with an error in a change of 0.63 eV, where 0.5 was allowed and predicting no change gives 1.03", "least_change_taken_as_resolved": "0.65 eV"}}, "failed": {"barrier for electrons": "an error in a change of 1.63 eV, against a bar of 0.50 and 1.60 for predicting no change"}}, "known_limit": "Against 12 measured cases on GaN and SiC, ten of this method's conduction edges were within about 0.8 eV, as often high as low. MgO's was about 3 eV too low, and that of an oxide of Al and Ti 1.5 eV too high. So a change in the barrier for electrons between insulators was no better than predicting none.", "caveats": ["By our own rule, a cell is partly crystallised if its cations' strongest Bragg peak is over half a perfect crystal's. Glassy ones have 0.15 to 0.4 of it, and some lie between.", "The hybrid's gaps of these glasses can miss those of real films by about 2 eV either way. Silica's is 9.9 eV against a measured 8.9 (Afanas'ev and Stesmans, 2000), and MgO's barriers on GaN are 2.3 eV for holes and 0.1 for electrons, against a measured 1.2 and 2.8 (Supardan and colleagues, 2019)."], "against_photoemission": "This very pair wasn't compared. In the check's Al₂O₃ on GaN, the insulator's conduction edge over the channel's valence edge is 0.13 eV above the median of 3 series of measurements (whose values span 0.8 eV), and the barrier for holes is within 0.1 eV of the median of 2 series of measurements (whose values span 0.8 eV). This design may miss by another amount.", "quench_ps": 13.8, "partly_crystallised": false, "strongest_bragg_peak_of_the_cations": 0.247, "barriers_ev": {"electrons": 2.927, "holes": 1.5}, "r2scan_gap_at_one_k_point_ev": 1.393, "largest_force_left_ev_angstrom": 0.071, "structure_from_learned_potential": {"lattice_angstrom": [[9.567, 5.524, 0.0], [-9.567, 5.524, 0.0], [0.0, 0.0, 47.379]], "sites_fractional": [["Ga", 0.9982, 0.4971, 0.5905], ["Ga", 0.1672, 0.8304, 0.5924], ["Ga", 0.9986, 0.003, 0.5913], ["Ga", 0.1762, 0.3342, 0.5936], ["Ga", 0.3371, 0.6672, 0.5942], ["Ga", 0.3322, 0.162, 0.5909], ["Ga", 0.5076, 0.505, 0.5933], ["Ga", 0.6714, 0.8408, 0.592], ["Ga", 0.4969, 0.9968, 0.5942], ["Ga", 0.6643, 0.3301, 0.5925], ["Ga", 0.8343, 0.6711, 0.5903], ["Ga", 0.834, 0.1661, 0.5895], ["N", 0.1683, 0.662, 0.5785], ["N", 0.3326, 0.9962, 0.5784], ["N", 0.1681, 0.1672, 0.5788], ["N", 0.3383, 0.5007, 0.5794], ["N", 0.5014, 0.8346, 0.5797], ["N", 0.5001, 0.3327, 0.5791], ["N", 0.6701, 0.6741, 0.5783], ["N", 0.8348, 0.0026, 0.5766], ["N", 0.6648, 0.1637, 0.5787], ["N", 0.8296, 0.4992, 0.5782], ["N", 0.0021, 0.8376, 0.5785], ["N", 0.0063, 0.3328, 0.5796], ["Ga", 0.1678, 0.6664, 0.5376], ["Ga", 0.3334, 0.9991, 0.5375], ["Ga", 0.1669, 0.1671, 0.5374], ["Ga", 0.3342, 0.5005, 0.5381], ["Ga", 0.4999, 0.8336, 0.5381], ["Ga", 0.5003, 0.3338, 0.5377], ["Ga", 0.6667, 0.6677, 0.5373], ["Ga", 0.8332, 0.9996, 0.5364], ["Ga", 0.6654, 0.1657, 0.5375], ["Ga", 0.8323, 0.4995, 0.5371], ["Ga", 0.0009, 0.8343, 0.5373], ["Ga", 0.0018, 0.3335, 0.5375], ["N", 0.0, 0.5, 0.5239], ["N", 0.1667, 0.8333, 0.5239], ["N", 0.0, 0.0, 0.5239], ["N", 0.1667, 0.3333, 0.5239], ["N", 0.3333, 0.6667, 0.5239], ["N", 0.3333, 0.1667, 0.5239], ["N", 0.5, 0.5, 0.5239], ["N", 0.6667, 0.8333, 0.5239], ["N", 0.5, 0.0, 0.5239], ["N", 0.6667, 0.3333, 0.5239], ["N", 0.8333, 0.6667, 0.5239], ["N", 0.8333, 0.1667, 0.5239], ["Ga", 0.0, 0.5, 0.4826], ["Ga", 0.1667, 0.8333, 0.4826], ["Ga", 0.0, 0.0, 0.4826], ["Ga", 0.1667, 0.3333, 0.4826], ["Ga", 0.3333, 0.6667, 0.4826], ["Ga", 0.3333, 0.1667, 0.4826], ["Ga", 0.5, 0.5, 0.4826], ["Ga", 0.6667, 0.8333, 0.4826], ["Ga", 0.5, 0.0, 0.4826], ["Ga", 0.6667, 0.3333, 0.4826], ["Ga", 0.8333, 0.6667, 0.4826], ["Ga", 0.8333, 0.1667, 0.4826], ["N", 0.1667, 0.6667, 0.469], ["N", 0.3333, 1.0, 0.469], ["N", 0.1667, 0.1667, 0.469], ["N", 0.3333, 0.5, 0.469], ["N", 0.5, 0.8333, 0.469], ["N", 0.5, 0.3333, 0.469], ["N", 0.6667, 0.6667, 0.469], ["N", 0.8333, 1.0, 0.469], ["N", 0.6667, 0.1667, 0.469], ["N", 0.8333, 0.5, 0.469], ["N", 0.0, 0.8333, 0.469], ["N", 1.0, 0.3333, 0.469], ["Ga", 0.1667, 0.6667, 0.4277], ["Ga", 0.3333, 1.0, 0.4277], ["Ga", 0.1667, 0.1667, 0.4277], ["Ga", 0.3333, 0.5, 0.4277], ["Ga", 0.5, 0.8333, 0.4277], ["Ga", 0.5, 0.3333, 0.4277], ["Ga", 0.6667, 0.6667, 0.4277], ["Ga", 0.8333, 1.0, 0.4277], ["Ga", 0.6667, 0.1667, 0.4277], ["Ga", 0.8333, 0.5, 0.4277], ["Ga", 0.0, 0.8333, 0.4277], ["Ga", 1.0, 0.3333, 0.4277], ["N", 0.0, 0.5, 0.4142], ["N", 0.1667, 0.8333, 0.4142], ["N", 0.0, 0.0, 0.4142], ["N", 0.1667, 0.3333, 0.4142], ["N", 0.3333, 0.6667, 0.4142], ["N", 0.3333, 0.1667, 0.4142], ["N", 0.5, 0.5, 0.4142], ["N", 0.6667, 0.8333, 0.4142], ["N", 0.5, 0.0, 0.4142], ["N", 0.6667, 0.3333, 0.4142], ["N", 0.8333, 0.6667, 0.4142], ["N", 0.8333, 0.1667, 0.4142], ["Ga", 0.0, 0.5, 0.3729], ["Ga", 0.1667, 0.8333, 0.3729], ["Ga", 0.0, 0.0, 0.3729], ["Ga", 0.1667, 0.3333, 0.3729], ["Ga", 0.3333, 0.6667, 0.3729], ["Ga", 0.3333, 0.1667, 0.3729], ["Ga", 0.5, 0.5, 0.3729], ["Ga", 0.6667, 0.8333, 0.3729], ["Ga", 0.5, 0.0, 0.3729], ["Ga", 0.6667, 0.3333, 0.3729], ["Ga", 0.8333, 0.6667, 0.3729], ["Ga", 0.8333, 0.1667, 0.3729], ["N", 0.1667, 0.6667, 0.3594], ["N", 0.3333, 1.0, 0.3594], ["N", 0.1667, 0.1667, 0.3594], ["N", 0.3333, 0.5, 0.3594], ["N", 0.5, 0.8333, 0.3594], ["N", 0.5, 0.3333, 0.3594], ["N", 0.6667, 0.6667, 0.3594], ["N", 0.8333, 1.0, 0.3594], ["N", 0.6667, 0.1667, 0.3594], ["N", 0.8333, 0.5, 0.3594], ["N", 0.0, 0.8333, 0.3594], ["N", 1.0, 0.3333, 0.3594], ["H", 0.3333, 1.0, 0.3379], ["H", 0.1667, 0.1667, 0.3379], ["H", 0.3333, 0.5, 0.3379], ["H", 0.5, 0.8333, 0.3379], ["H", 0.6667, 0.6667, 0.3379], ["H", 0.6667, 0.1667, 0.3379], ["H", 0.8333, 0.5, 0.3379], ["H", 0.0, 0.8333, 0.3379], ["H", 1.0, 0.3333, 0.3379], ["Ga", 0.9999, 0.5024, 0.0002], ["Ga", 0.1704, 0.8403, 0.0015], ["Ga", 0.0011, 0.0125, 0.9958], ["Ga", 0.1688, 0.3417, 0.9976], ["Ga", 0.3319, 0.6674, 0.0009], ["Ga", 0.3309, 0.172, 0.0003], ["Ga", 0.5035, 0.5048, 0.0037], ["Ga", 0.6712, 0.8386, 0.0026], ["Ga", 0.4988, 0.002, 0.0028], ["Ga", 0.6609, 0.3337, 0.0024], ["Ga", 0.8395, 0.6707, 0.0025], ["Ga", 0.8307, 0.1715, 0.9976], ["N", 0.1661, 0.6695, 0.0138], ["N", 0.3342, 0.0065, 0.0146], ["N", 0.1635, 0.1733, 0.0126], ["N", 0.3365, 0.5055, 0.0141], ["N", 0.5001, 0.8331, 0.014], ["N", 0.4983, 0.3361, 0.0156], ["N", 0.6726, 0.6722, 0.0151], ["N", 0.8358, 0.0092, 0.0129], ["N", 0.6663, 0.1681, 0.0137], ["N", 0.8329, 0.4999, 0.0139], ["N", 0.0043, 0.8444, 0.0121], ["N", 0.9965, 0.3345, 0.0124], ["Ga", 0.1665, 0.6667, 0.0551], ["Ga", 0.3335, 0.0015, 0.0554], ["Ga", 0.1656, 0.1675, 0.0539], ["Ga", 0.3328, 0.5, 0.0551], ["Ga", 0.4998, 0.8325, 0.0553], ["Ga", 0.4993, 0.3329, 0.0559], ["Ga", 0.6674, 0.6673, 0.0559], ["Ga", 0.8353, 0.0026, 0.0543], ["Ga", 0.6678, 0.1668, 0.0551], ["Ga", 0.8336, 0.4997, 0.0553], ["Ga", 0.0012, 0.8365, 0.0543], ["Ga", 0.9995, 0.3327, 0.054], ["N", 0.0, 0.5, 0.0683], ["N", 0.1667, 0.8333, 0.0683], ["N", 0.0, 0.0, 0.0683], ["N", 0.1667, 0.3333, 0.0683], ["N", 0.3333, 0.6667, 0.0683], ["N", 0.3333, 0.1667, 0.0683], ["N", 0.5, 0.5, 0.0683], ["N", 0.6667, 0.8333, 0.0683], ["N", 0.5, 0.0, 0.0683], ["N", 0.6667, 0.3333, 0.0683], ["N", 0.8333, 0.6667, 0.0683], ["N", 0.8333, 0.1667, 0.0683], ["Ga", 0.0, 0.5, 0.1096], ["Ga", 0.1667, 0.8333, 0.1096], ["Ga", 0.0, 0.0, 0.1096], ["Ga", 0.1667, 0.3333, 0.1096], ["Ga", 0.3333, 0.6667, 0.1096], ["Ga", 0.3333, 0.1667, 0.1096], ["Ga", 0.5, 0.5, 0.1096], ["Ga", 0.6667, 0.8333, 0.1096], ["Ga", 0.5, 0.0, 0.1096], ["Ga", 0.6667, 0.3333, 0.1096], ["Ga", 0.8333, 0.6667, 0.1096], ["Ga", 0.8333, 0.1667, 0.1096], ["N", 0.1667, 0.6667, 0.1231], ["N", 0.3333, 1.0, 0.1231], ["N", 0.1667, 0.1667, 0.1231], ["N", 0.3333, 0.5, 0.1231], ["N", 0.5, 0.8333, 0.1231], ["N", 0.5, 0.3333, 0.1231], ["N", 0.6667, 0.6667, 0.1231], ["N", 0.8333, 1.0, 0.1231], ["N", 0.6667, 0.1667, 0.1231], ["N", 0.8333, 0.5, 0.1231], ["N", 0.0, 0.8333, 0.1231], ["N", 1.0, 0.3333, 0.1231], ["Ga", 0.1667, 0.6667, 0.1644], ["Ga", 0.3333, 1.0, 0.1644], ["Ga", 0.1667, 0.1667, 0.1644], ["Ga", 0.3333, 0.5, 0.1644], ["Ga", 0.5, 0.8333, 0.1644], ["Ga", 0.5, 0.3333, 0.1644], ["Ga", 0.6667, 0.6667, 0.1644], ["Ga", 0.8333, 1.0, 0.1644], ["Ga", 0.6667, 0.1667, 0.1644], ["Ga", 0.8333, 0.5, 0.1644], ["Ga", 0.0, 0.8333, 0.1644], ["Ga", 1.0, 0.3333, 0.1644], ["N", 0.0, 0.5, 0.178], ["N", 0.1667, 0.8333, 0.178], ["N", 0.0, 0.0, 0.178], ["N", 0.1667, 0.3333, 0.178], ["N", 0.3333, 0.6667, 0.178], ["N", 0.3333, 0.1667, 0.178], ["N", 0.5, 0.5, 0.178], ["N", 0.6667, 0.8333, 0.178], ["N", 0.5, 0.0, 0.178], ["N", 0.6667, 0.3333, 0.178], ["N", 0.8333, 0.6667, 0.178], ["N", 0.8333, 0.1667, 0.178], ["Ga", 0.0, 0.5, 0.2193], ["Ga", 0.1667, 0.8333, 0.2193], ["Ga", 0.0, 0.0, 0.2193], ["Ga", 0.1667, 0.3333, 0.2193], ["Ga", 0.3333, 0.6667, 0.2193], ["Ga", 0.3333, 0.1667, 0.2193], ["Ga", 0.5, 0.5, 0.2193], ["Ga", 0.6667, 0.8333, 0.2193], ["Ga", 0.5, 0.0, 0.2193], ["Ga", 0.6667, 0.3333, 0.2193], ["Ga", 0.8333, 0.6667, 0.2193], ["Ga", 0.8333, 0.1667, 0.2193], ["N", 0.1667, 0.6667, 0.2328], ["N", 0.3333, 1.0, 0.2328], ["N", 0.1667, 0.1667, 0.2328], ["N", 0.3333, 0.5, 0.2328], ["N", 0.5, 0.8333, 0.2328], ["N", 0.5, 0.3333, 0.2328], ["N", 0.6667, 0.6667, 0.2328], ["N", 0.8333, 1.0, 0.2328], ["N", 0.6667, 0.1667, 0.2328], ["N", 0.8333, 0.5, 0.2328], ["N", 0.0, 0.8333, 0.2328], ["N", 1.0, 0.3333, 0.2328], ["H", 0.3333, 1.0, 0.2543], ["H", 0.1667, 0.1667, 0.2543], ["H", 0.3333, 0.5, 0.2543], ["H", 0.5, 0.8333, 0.2543], ["H", 0.6667, 0.6667, 0.2543], ["H", 0.6667, 0.1667, 0.2543], ["H", 0.8333, 0.5, 0.2543], ["H", 0.0, 0.8333, 0.2543], ["H", 1.0, 0.3333, 0.2543], ["O", 0.6566, 0.5578, 0.7749], ["O", 0.1692, 0.2745, 0.8192], ["Al", 0.6695, 0.4974, 0.9035], ["O", 0.0327, 0.7176, 0.9156], ["Al", 0.1291, 0.6818, 0.8908], ["Al", 0.3442, 0.6385, 0.7566], ["O", 0.1751, 0.2484, 0.9153], ["O", 0.1383, 0.7846, 0.629], ["O", 0.517, 0.5011, 0.828], ["O", 0.4239, 0.9024, 0.8235], ["Al", 0.5003, 0.6846, 0.6896], ["Al", 0.3503, 0.3455, 0.8382], ["Al", 0.8189, 0.3103, 0.6464], ["O", 0.8354, 0.1645, 0.6304], ["O", 0.3358, 0.2056, 0.9632], ["Al", 0.0279, 0.2644, 0.8], ["O", 0.3259, 0.173, 0.8234], ["Al", 0.5431, 0.9799, 0.9073], ["Al", 0.53, 0.8521, 0.8023], ["Al", 0.3521, 0.1448, 0.788], ["O", 0.5399, 0.4367, 0.7249], ["Al", 0.4866, 0.3414, 0.9505], ["O", 0.4904, 0.3907, 0.9145], ["Al", 0.9866, 0.6475, 0.6405], ["Al", 0.875, 0.428, 0.7964], ["Al", 0.8256, 0.6778, 0.7865], ["O", 0.8843, 0.4396, 0.8326], ["Al", 0.1005, 0.0844, 0.8116], ["O", 0.8474, 0.0345, 0.6741], ["O", 0.4153, 0.0353, 0.7778], ["O", 0.4424, 0.6839, 0.7247], ["O", 0.6581, 0.7922, 0.7964], ["P", 0.3357, 0.8498, 0.9509], ["Al", 0.3992, 0.3918, 0.7481], ["O", 0.8371, 0.6626, 0.9631], ["O", 0.1736, 0.1737, 0.6832], ["O", 0.7154, 0.5233, 0.8685], ["O", 0.9454, 0.4744, 0.629], ["Al", 0.6781, 0.6457, 0.8493], ["O", 0.3039, 0.9524, 0.8634], ["O", 0.3295, 0.1516, 0.63], ["O", 0.3107, 0.6988, 0.9597], ["O", 0.1497, 0.5217, 0.671], ["Al", 0.9227, 0.6003, 0.9395], ["O", 0.8367, 0.5106, 0.7328], ["O", 0.8935, 0.8461, 0.7708], ["Al", 0.0014, 0.8563, 0.8693], ["Al", 0.2821, 0.5104, 0.6521], ["Al", 0.4577, 0.1026, 0.7159], ["O", 0.7113, 0.4957, 0.6755], ["O", 0.6135, 0.1528, 0.9139], ["O", 0.5973, 0.2163, 0.7377], ["O", 0.1514, 0.5568, 0.9085], ["O", 0.3867, 0.5056, 0.6798], ["Al", 0.5486, 0.8763, 0.7268], ["Al", 0.4044, 0.6335, 0.8546], ["O", 0.3884, 0.5172, 0.7703], ["Al", 0.0585, 0.9344, 0.7547], ["O", 0.3075, 0.1176, 0.7203], ["Al", 0.6495, 0.4026, 0.7531], ["O", 0.4485, 0.3006, 0.6699], ["O", 0.0576, 0.0383, 0.7268], ["O", 0.4718, 0.076, 0.68], ["O", 0.6969, 0.6662, 0.916], ["Al", 0.6106, 0.1396, 0.772], ["O", 0.5773, 0.7111, 0.869], ["O", 0.4491, 0.3025, 0.7711], ["O", 0.2244, 0.3487, 0.6337], ["O", 0.3577, 0.8683, 0.9191], ["O", 0.7046, 0.3211, 0.7826], ["Al", 0.4296, 0.9061, 0.6659], ["O", 0.3408, 0.2476, 0.87], ["O", 0.9833, 0.041, 0.9577], ["O", 0.6669, 0.0324, 0.7902], ["O", 0.237, 0.2931, 0.7309], ["O", 0.4235, 0.9372, 0.7285], ["O", 0.6231, 0.3056, 0.9639], ["O", 0.4481, 0.8123, 0.769], ["O", 0.9348, 0.6015, 0.7818], ["O", 0.1858, 0.4184, 0.9636], ["Al", 0.7213, 0.823, 0.895], ["O", 0.6421, 0.6661, 0.6815], ["O", 0.7051, 0.8331, 0.9642], ["Al", 0.7802, 0.9447, 0.7754], ["O", 0.5281, 0.9538, 0.8707], ["O", 0.2598, 0.7798, 0.6807], ["O", 0.4737, 0.9607, 0.9642], ["O", 0.7117, 0.9433, 0.7418], ["O", 0.1697, 0.0538, 0.7807], ["O", 0.7167, 0.895, 0.6301], ["O", 0.3041, 0.7293, 0.8648], ["Al", 0.312, 0.8611, 0.7595], ["P", 0.1932, 0.1559, 0.7144], ["Al", 0.2838, 0.248, 0.6538], ["O", 0.0041, 0.5252, 0.9606], ["O", 0.2098, 0.8565, 0.9623], ["Al", 0.155, 0.5272, 0.9436], ["O", 0.8501, 0.6782, 0.6304], ["O", 0.1312, 0.8273, 0.7491], ["O", 0.9441, 0.0819, 0.7959], ["Al", 0.6998, 0.6164, 0.6513], ["O", 0.122, 0.9932, 0.8923], ["O", 0.1048, 0.593, 0.7174], ["Al", 0.8312, 0.4746, 0.6963], ["O", 0.9956, 0.6292, 0.6777], ["O", 0.8248, 0.8015, 0.8686], ["O", 0.8104, 0.6637, 0.8239], ["O", 0.0263, 0.7059, 0.8627], ["P", 0.3913, 0.8885, 0.8544], ["O", 0.8305, 0.3323, 0.6818], ["O", 0.2025, 0.6623, 0.7643], ["Al", 0.7997, 0.9969, 0.9422], ["Al", 0.4868, 0.1762, 0.6492], ["Al", 0.688, 0.6738, 0.9523], ["Al", 0.534, 0.5991, 0.7958], ["P", 0.1385, 0.6349, 0.6869], ["O", 0.0821, 0.9802, 0.8407], ["O", 0.5342, 0.8575, 0.6857], ["O", 0.9801, 0.0432, 0.629], ["Al", 0.7181, 0.2648, 0.9387], ["O", 0.5539, 0.5287, 0.6301], ["O", 0.8813, 0.98, 0.9108], ["O", 0.429, 0.6713, 0.8183], ["O", 0.4714, 0.9988, 0.6327], ["O", 0.7947, 0.1588, 0.9571], ["Al", 0.0641, 0.0717, 0.9192], ["O", 0.5428, 0.5149, 0.965], ["O", 0.7791, 0.4472, 0.9231], ["P", 0.8452, 0.0265, 0.6437], ["O", 0.6417, 0.904, 0.9174], ["O", 0.326, 0.4601, 0.8672], ["O", 0.655, 0.2845, 0.6316], ["Al", 0.2468, 0.0744, 0.8601], ["Al", 0.3217, 0.3476, 0.896], ["Al", 0.0342, 0.63, 0.7494], ["O", 0.9871, 0.3724, 0.7842], ["Al", 0.5384, 0.4629, 0.6882], ["Al", 0.8692, 0.571, 0.8467], ["O", 0.3568, 0.6624, 0.6323]]}, "structure_after_r2scan": {"lattice_angstrom": [[9.567, 5.524, 0.0], [-9.567, 5.524, 0.0], [0.0, 0.0, 47.379]], "sites_fractional": [["Ga", 0.9971, 0.4944, 0.5906], ["Ga", 0.166, 0.8268, 0.5925], ["Ga", 0.9976, 0.0003, 0.5912], ["Ga", 0.1757, 0.331, 0.5933], ["Ga", 0.3356, 0.6628, 0.5939], ["Ga", 0.3314, 0.1588, 0.5909], ["Ga", 0.5068, 0.5017, 0.5931], ["Ga", 0.6705, 0.838, 0.5918], ["Ga", 0.4956, 0.9928, 0.5942], ["Ga", 0.6628, 0.3267, 0.5928], ["Ga", 0.8332, 0.6682, 0.5907], ["Ga", 0.8331, 0.1633, 0.5895], ["N", 0.1673, 0.6588, 0.5784], ["N", 0.3317, 0.9929, 0.5784], ["N", 0.1673, 0.1641, 0.5787], ["N", 0.3378, 0.4973, 0.5791], ["N", 0.5002, 0.8311, 0.5796], ["N", 0.4993, 0.3294, 0.579], ["N", 0.6697, 0.6717, 0.5783], ["N", 0.8341, 0.0006, 0.5765], ["N", 0.664, 0.1609, 0.5787], ["N", 0.8285, 0.4965, 0.5784], ["N", 0.0011, 0.835, 0.5786], ["N", 0.0056, 0.3304, 0.5795], ["Ga", 0.1676, 0.666, 0.5376], ["Ga", 0.3333, 0.9987, 0.5376], ["Ga", 0.1668, 0.1668, 0.5374], ["Ga", 0.3342, 0.5002, 0.5381], ["Ga", 0.4997, 0.8333, 0.5382], ["Ga", 0.5003, 0.3334, 0.5378], ["Ga", 0.6668, 0.6676, 0.5374], ["Ga", 0.8332, 0.9996, 0.5364], ["Ga", 0.6652, 0.1654, 0.5376], ["Ga", 0.832, 0.4993, 0.5373], ["Ga", 0.0006, 0.8339, 0.5375], ["Ga", 0.0018, 0.3333, 0.5376], ["N", 0.0, 0.5, 0.5239], ["N", 0.1667, 0.8333, 0.5239], ["N", 0.0, 0.0, 0.5239], ["N", 0.1667, 0.3333, 0.5239], ["N", 0.3333, 0.6667, 0.5239], ["N", 0.3333, 0.1667, 0.5239], ["N", 0.5, 0.5, 0.5239], ["N", 0.6667, 0.8333, 0.5239], ["N", 0.5, 0.0, 0.5239], ["N", 0.6667, 0.3333, 0.5239], ["N", 0.8333, 0.6667, 0.5239], ["N", 0.8333, 0.1667, 0.5239], ["Ga", 0.0, 0.5, 0.4826], ["Ga", 0.1667, 0.8333, 0.4826], ["Ga", 0.0, 0.0, 0.4826], ["Ga", 0.1667, 0.3333, 0.4826], ["Ga", 0.3333, 0.6667, 0.4826], ["Ga", 0.3333, 0.1667, 0.4826], ["Ga", 0.5, 0.5, 0.4826], ["Ga", 0.6667, 0.8333, 0.4826], ["Ga", 0.5, 0.0, 0.4826], ["Ga", 0.6667, 0.3333, 0.4826], ["Ga", 0.8333, 0.6667, 0.4826], ["Ga", 0.8333, 0.1667, 0.4826], ["N", 0.1667, 0.6667, 0.469], ["N", 0.3333, 1.0, 0.469], ["N", 0.1667, 0.1667, 0.469], ["N", 0.3333, 0.5, 0.469], ["N", 0.5, 0.8333, 0.469], ["N", 0.5, 0.3333, 0.469], ["N", 0.6667, 0.6667, 0.469], ["N", 0.8333, 1.0, 0.469], ["N", 0.6667, 0.1667, 0.469], ["N", 0.8333, 0.5, 0.469], ["N", 0.0, 0.8333, 0.469], ["N", 1.0, 0.3333, 0.469], ["Ga", 0.1667, 0.6667, 0.4277], ["Ga", 0.3333, 1.0, 0.4277], ["Ga", 0.1667, 0.1667, 0.4277], ["Ga", 0.3333, 0.5, 0.4277], ["Ga", 0.5, 0.8333, 0.4277], ["Ga", 0.5, 0.3333, 0.4277], ["Ga", 0.6667, 0.6667, 0.4277], ["Ga", 0.8333, 1.0, 0.4277], ["Ga", 0.6667, 0.1667, 0.4277], ["Ga", 0.8333, 0.5, 0.4277], ["Ga", 0.0, 0.8333, 0.4277], ["Ga", 1.0, 0.3333, 0.4277], ["N", 0.0, 0.5, 0.4142], ["N", 0.1667, 0.8333, 0.4142], ["N", 0.0, 0.0, 0.4142], ["N", 0.1667, 0.3333, 0.4142], ["N", 0.3333, 0.6667, 0.4142], ["N", 0.3333, 0.1667, 0.4142], ["N", 0.5, 0.5, 0.4142], ["N", 0.6667, 0.8333, 0.4142], ["N", 0.5, 0.0, 0.4142], ["N", 0.6667, 0.3333, 0.4142], ["N", 0.8333, 0.6667, 0.4142], ["N", 0.8333, 0.1667, 0.4142], ["Ga", 0.0, 0.5, 0.3729], ["Ga", 0.1667, 0.8333, 0.3729], ["Ga", 0.0, 0.0, 0.3729], ["Ga", 0.1667, 0.3333, 0.3729], ["Ga", 0.3333, 0.6667, 0.3729], ["Ga", 0.3333, 0.1667, 0.3729], ["Ga", 0.5, 0.5, 0.3729], ["Ga", 0.6667, 0.8333, 0.3729], ["Ga", 0.5, 0.0, 0.3729], ["Ga", 0.6667, 0.3333, 0.3729], ["Ga", 0.8333, 0.6667, 0.3729], ["Ga", 0.8333, 0.1667, 0.3729], ["N", 0.1667, 0.6667, 0.3594], ["N", 0.3333, 1.0, 0.3594], ["N", 0.1667, 0.1667, 0.3594], ["N", 0.3333, 0.5, 0.3594], ["N", 0.5, 0.8333, 0.3594], ["N", 0.5, 0.3333, 0.3594], ["N", 0.6667, 0.6667, 0.3594], ["N", 0.8333, 1.0, 0.3594], ["N", 0.6667, 0.1667, 0.3594], ["N", 0.8333, 0.5, 0.3594], ["N", 0.0, 0.8333, 0.3594], ["N", 1.0, 0.3333, 0.3594], ["H", 0.3333, 1.0, 0.3379], ["H", 0.1667, 0.1667, 0.3379], ["H", 0.3333, 0.5, 0.3379], ["H", 0.5, 0.8333, 0.3379], ["H", 0.6667, 0.6667, 0.3379], ["H", 0.6667, 0.1667, 0.3379], ["H", 0.8333, 0.5, 0.3379], ["H", 0.0, 0.8333, 0.3379], ["H", 1.0, 0.3333, 0.3379], ["Ga", 0.9985, 0.4998, 0.0001], ["Ga", 0.1695, 0.8388, 0.0013], ["Ga", 0.9994, 0.0101, 0.9953], ["Ga", 0.1677, 0.3396, 0.9974], ["Ga", 0.3303, 0.6657, 0.0006], ["Ga", 0.3292, 0.1695, 0.0002], ["Ga", 0.5019, 0.5024, 0.0033], ["Ga", 0.6696, 0.8358, 0.0023], ["Ga", 0.4977, 0.0001, 0.0024], ["Ga", 0.6593, 0.3311, 0.002], ["Ga", 0.8385, 0.6683, 0.0022], ["Ga", 0.8294, 0.1685, 0.9972], ["N", 0.1648, 0.6679, 0.0138], ["N", 0.3336, 0.0048, 0.0145], ["N", 0.1618, 0.171, 0.0125], ["N", 0.3356, 0.5043, 0.0139], ["N", 0.499, 0.8312, 0.0138], ["N", 0.4974, 0.3343, 0.0155], ["N", 0.6716, 0.6698, 0.0149], ["N", 0.8343, 0.0066, 0.0127], ["N", 0.6653, 0.1661, 0.0135], ["N", 0.8315, 0.4976, 0.0138], ["N", 0.0032, 0.8423, 0.012], ["N", 0.9954, 0.3321, 0.0123], ["Ga", 0.1663, 0.6666, 0.055], ["Ga", 0.3335, 0.0014, 0.0553], ["Ga", 0.1652, 0.1673, 0.0537], ["Ga", 0.3328, 0.5, 0.055], ["Ga", 0.4996, 0.8323, 0.0551], ["Ga", 0.4992, 0.3328, 0.0557], ["Ga", 0.6673, 0.667, 0.0557], ["Ga", 0.8351, 0.0024, 0.054], ["Ga", 0.6677, 0.1666, 0.0548], ["Ga", 0.8333, 0.4993, 0.0551], ["Ga", 0.001, 0.8363, 0.0541], ["Ga", 0.9992, 0.3323, 0.0538], ["N", 0.0, 0.5, 0.0683], ["N", 0.1667, 0.8333, 0.0683], ["N", 0.0, 0.0, 0.0683], ["N", 0.1667, 0.3333, 0.0683], ["N", 0.3333, 0.6667, 0.0683], ["N", 0.3333, 0.1667, 0.0683], ["N", 0.5, 0.5, 0.0683], ["N", 0.6667, 0.8333, 0.0683], ["N", 0.5, 0.0, 0.0683], ["N", 0.6667, 0.3333, 0.0683], ["N", 0.8333, 0.6667, 0.0683], ["N", 0.8333, 0.1667, 0.0683], ["Ga", 0.0, 0.5, 0.1096], ["Ga", 0.1667, 0.8333, 0.1096], ["Ga", 0.0, 0.0, 0.1096], ["Ga", 0.1667, 0.3333, 0.1096], ["Ga", 0.3333, 0.6667, 0.1096], ["Ga", 0.3333, 0.1667, 0.1096], ["Ga", 0.5, 0.5, 0.1096], ["Ga", 0.6667, 0.8333, 0.1096], ["Ga", 0.5, 0.0, 0.1096], ["Ga", 0.6667, 0.3333, 0.1096], ["Ga", 0.8333, 0.6667, 0.1096], ["Ga", 0.8333, 0.1667, 0.1096], ["N", 0.1667, 0.6667, 0.1231], ["N", 0.3333, 1.0, 0.1231], ["N", 0.1667, 0.1667, 0.1231], ["N", 0.3333, 0.5, 0.1231], ["N", 0.5, 0.8333, 0.1231], ["N", 0.5, 0.3333, 0.1231], ["N", 0.6667, 0.6667, 0.1231], ["N", 0.8333, 1.0, 0.1231], ["N", 0.6667, 0.1667, 0.1231], ["N", 0.8333, 0.5, 0.1231], ["N", 0.0, 0.8333, 0.1231], ["N", 1.0, 0.3333, 0.1231], ["Ga", 0.1667, 0.6667, 0.1644], ["Ga", 0.3333, 1.0, 0.1644], ["Ga", 0.1667, 0.1667, 0.1644], ["Ga", 0.3333, 0.5, 0.1644], ["Ga", 0.5, 0.8333, 0.1644], ["Ga", 0.5, 0.3333, 0.1644], ["Ga", 0.6667, 0.6667, 0.1644], ["Ga", 0.8333, 1.0, 0.1644], ["Ga", 0.6667, 0.1667, 0.1644], ["Ga", 0.8333, 0.5, 0.1644], ["Ga", 0.0, 0.8333, 0.1644], ["Ga", 1.0, 0.3333, 0.1644], ["N", 0.0, 0.5, 0.178], ["N", 0.1667, 0.8333, 0.178], ["N", 0.0, 0.0, 0.178], ["N", 0.1667, 0.3333, 0.178], ["N", 0.3333, 0.6667, 0.178], ["N", 0.3333, 0.1667, 0.178], ["N", 0.5, 0.5, 0.178], ["N", 0.6667, 0.8333, 0.178], ["N", 0.5, 0.0, 0.178], ["N", 0.6667, 0.3333, 0.178], ["N", 0.8333, 0.6667, 0.178], ["N", 0.8333, 0.1667, 0.178], ["Ga", 0.0, 0.5, 0.2193], ["Ga", 0.1667, 0.8333, 0.2193], ["Ga", 0.0, 0.0, 0.2193], ["Ga", 0.1667, 0.3333, 0.2193], ["Ga", 0.3333, 0.6667, 0.2193], ["Ga", 0.3333, 0.1667, 0.2193], ["Ga", 0.5, 0.5, 0.2193], ["Ga", 0.6667, 0.8333, 0.2193], ["Ga", 0.5, 0.0, 0.2193], ["Ga", 0.6667, 0.3333, 0.2193], ["Ga", 0.8333, 0.6667, 0.2193], ["Ga", 0.8333, 0.1667, 0.2193], ["N", 0.1667, 0.6667, 0.2328], ["N", 0.3333, 1.0, 0.2328], ["N", 0.1667, 0.1667, 0.2328], ["N", 0.3333, 0.5, 0.2328], ["N", 0.5, 0.8333, 0.2328], ["N", 0.5, 0.3333, 0.2328], ["N", 0.6667, 0.6667, 0.2328], ["N", 0.8333, 1.0, 0.2328], ["N", 0.6667, 0.1667, 0.2328], ["N", 0.8333, 0.5, 0.2328], ["N", 0.0, 0.8333, 0.2328], ["N", 1.0, 0.3333, 0.2328], ["H", 0.3333, 1.0, 0.2543], ["H", 0.1667, 0.1667, 0.2543], ["H", 0.3333, 0.5, 0.2543], ["H", 0.5, 0.8333, 0.2543], ["H", 0.6667, 0.6667, 0.2543], ["H", 0.6667, 0.1667, 0.2543], ["H", 0.8333, 0.5, 0.2543], ["H", 0.0, 0.8333, 0.2543], ["H", 1.0, 0.3333, 0.2543], ["O", 0.6506, 0.5427, 0.7748], ["O", 0.1609, 0.2628, 0.8182], ["Al", 0.663, 0.4885, 0.9033], ["O", 0.0347, 0.7096, 0.9165], ["Al", 0.1225, 0.6712, 0.8904], ["Al", 0.3337, 0.62, 0.7569], ["O", 0.1688, 0.2353, 0.9145], ["O", 0.1337, 0.7741, 0.6286], ["O", 0.5093, 0.4856, 0.8276], ["O", 0.4176, 0.8871, 0.8231], ["Al", 0.4943, 0.6693, 0.6901], ["Al", 0.3409, 0.3322, 0.8375], ["Al", 0.8151, 0.3019, 0.6465], ["O", 0.8335, 0.1581, 0.6302], ["O", 0.3319, 0.1997, 0.9631], ["Al", 0.0184, 0.2495, 0.7992], ["O", 0.3124, 0.1576, 0.8222], ["Al", 0.5378, 0.9726, 0.9068], ["Al", 0.5228, 0.8359, 0.8019], ["Al", 0.3442, 0.1292, 0.7871], ["O", 0.5347, 0.4219, 0.7249], ["Al", 0.481, 0.3349, 0.9501], ["O", 0.484, 0.381, 0.914], ["Al", 0.9832, 0.6394, 0.641], ["Al", 0.8666, 0.4134, 0.7968], ["Al", 0.8188, 0.6635, 0.7865], ["O", 0.8747, 0.4253, 0.833], ["Al", 0.0966, 0.0734, 0.8102], ["O", 0.8446, 0.0273, 0.674], ["O", 0.4076, 0.0192, 0.7777], ["O", 0.4306, 0.6641, 0.7247], ["O", 0.6511, 0.7757, 0.7965], ["P", 0.3323, 0.846, 0.9507], ["Al", 0.3918, 0.3759, 0.7476], ["O", 0.8333, 0.6556, 0.9629], ["O", 0.171, 0.1611, 0.6823], ["O", 0.7068, 0.5126, 0.8684], ["O", 0.9402, 0.4663, 0.6289], ["Al", 0.6686, 0.6337, 0.8488], ["O", 0.2943, 0.9386, 0.862], ["O", 0.3284, 0.1449, 0.6297], ["O", 0.3051, 0.6942, 0.9595], ["O", 0.1462, 0.5129, 0.6706], ["Al", 0.9185, 0.592, 0.9394], ["O", 0.8337, 0.4964, 0.733], ["O", 0.8862, 0.8306, 0.7704], ["Al", 0.99, 0.8447, 0.8675], ["Al", 0.2781, 0.501, 0.6519], ["Al", 0.4534, 0.0872, 0.7161], ["O", 0.7108, 0.4857, 0.6754], ["O", 0.6088, 0.1453, 0.9136], ["O", 0.5921, 0.2002, 0.738], ["O", 0.1471, 0.5467, 0.908], ["O", 0.3813, 0.4916, 0.6791], ["Al", 0.5373, 0.8567, 0.7283], ["Al", 0.3939, 0.6186, 0.8542], ["O", 0.3808, 0.5001, 0.7701], ["Al", 0.05, 0.9183, 0.7538], ["O", 0.3032, 0.1023, 0.7191], ["Al", 0.641, 0.3861, 0.7536], ["O", 0.4476, 0.2896, 0.6699], ["O", 0.052, 0.0187, 0.7249], ["O", 0.4721, 0.0652, 0.6801], ["O", 0.6923, 0.6578, 0.9157], ["Al", 0.6042, 0.125, 0.7724], ["O", 0.5655, 0.6953, 0.869], ["O", 0.4424, 0.2867, 0.7705], ["O", 0.2234, 0.3409, 0.6331], ["O", 0.354, 0.8643, 0.919], ["O", 0.696, 0.3058, 0.7832], ["Al", 0.4275, 0.8953, 0.6661], ["O", 0.3338, 0.2333, 0.8691], ["O", 0.9768, 0.0309, 0.9571], ["O", 0.6591, 0.0155, 0.7897], ["O", 0.2301, 0.2753, 0.7304], ["O", 0.4142, 0.9204, 0.7284], ["O", 0.6183, 0.2991, 0.9636], ["O", 0.4416, 0.7961, 0.7683], ["O", 0.927, 0.5863, 0.7821], ["O", 0.1851, 0.4137, 0.9631], ["Al", 0.7116, 0.8119, 0.8943], ["O", 0.6357, 0.6511, 0.6817], ["O", 0.7, 0.826, 0.9639], ["Al", 0.773, 0.928, 0.775], ["O", 0.5199, 0.9441, 0.8704], ["O", 0.2545, 0.7704, 0.6801], ["O", 0.4709, 0.9555, 0.9641], ["O", 0.7031, 0.9214, 0.7415], ["O", 0.1632, 0.0424, 0.7789], ["O", 0.7142, 0.8894, 0.6298], ["O", 0.2962, 0.7172, 0.8645], ["Al", 0.3031, 0.845, 0.7594], ["P", 0.1883, 0.1396, 0.7135], ["Al", 0.2842, 0.2422, 0.6538], ["O", 0.9997, 0.5167, 0.9606], ["O", 0.2083, 0.8557, 0.9623], ["Al", 0.1517, 0.521, 0.9432], ["O", 0.848, 0.672, 0.6308], ["O", 0.1232, 0.811, 0.749], ["O", 0.9379, 0.0683, 0.7949], ["Al", 0.6972, 0.6063, 0.6516], ["O", 0.1103, 0.9805, 0.8906], ["O", 0.1046, 0.5836, 0.7175], ["Al", 0.8283, 0.4624, 0.6966], ["O", 0.9921, 0.6185, 0.678], ["O", 0.8142, 0.793, 0.8674], ["O", 0.8026, 0.65, 0.8239], ["O", 0.0147, 0.6924, 0.8632], ["P", 0.3837, 0.8757, 0.8539], ["O", 0.8282, 0.3216, 0.6818], ["O", 0.1943, 0.6464, 0.765], ["Al", 0.7938, 0.9882, 0.9415], ["Al", 0.4833, 0.1646, 0.6494], ["Al", 0.6848, 0.6677, 0.9519], ["Al", 0.5272, 0.5826, 0.7953], ["P", 0.1356, 0.6254, 0.687], ["O", 0.0727, 0.9639, 0.8388], ["O", 0.5259, 0.8403, 0.6861], ["O", 0.9773, 0.0365, 0.6288], ["Al", 0.7126, 0.2572, 0.9384], ["O", 0.5549, 0.5192, 0.6296], ["O", 0.8735, 0.9696, 0.9101], ["O", 0.4203, 0.6558, 0.8179], ["O", 0.4665, 0.988, 0.6327], ["O", 0.7899, 0.1519, 0.9568], ["Al", 0.0558, 0.0593, 0.9178], ["O", 0.5393, 0.5091, 0.9646], ["O", 0.7747, 0.4399, 0.9228], ["P", 0.8427, 0.0202, 0.6434], ["O", 0.6346, 0.895, 0.9169], ["O", 0.3157, 0.4446, 0.8663], ["O", 0.6511, 0.274, 0.6315], ["Al", 0.2371, 0.0604, 0.8586], ["Al", 0.3145, 0.3337, 0.895], ["Al", 0.0271, 0.614, 0.7497], ["O", 0.9769, 0.3574, 0.7838], ["Al", 0.5375, 0.4504, 0.6884], ["Al", 0.8592, 0.5566, 0.8467], ["O", 0.3525, 0.6515, 0.6318]]}, "definitions": "The barrier for holes is the channel's valence edge less the insulator's, and that for electrons is the insulator's conduction edge less the channel's. By our own rule, the glass's valence edge passes over one filled level for every 20 anions, which in oxides usually puts it 0.2 to 0.7 eV under the highest, and with nitrogen can put it further. Its conduction edge passes over up to as many empty levels that are spread over fewer than ten atoms.", "run_times": ["r²SCAN and HSE06 on the channel's crystal (4 atoms): 11 s on 16 vCPUs (Intel Xeon).", "melt, quench and vibrations of the glass with PET-MAD, 6 runs (125 atoms): 2,635 to 2,903 s each on 4 vCPUs (AMD EPYC).", "r²SCAN relaxation of the glass in the DFT code, 6 runs (125 atoms): 137 to 441 s each on 16 vCPUs (AMD EPYC, Intel Xeon).", "levels of the glass in the DFT code, once with HSE06 and twice with dielectric-dependent PBE0, 6 runs (125 atoms): 183 to 365 s each on 16 vCPUs (AMD EPYC, Intel Xeon).", "melt and quench of the insulator on the channel with PET-MAD, 10 runs (307 atoms): 667 to 1,964 s each on 16 vCPUs (AMD EPYC, Intel Xeon).", "r²SCAN relaxation of the stack in the DFT code, 10 runs (397 atoms): 313 to 901 s each on 16 vCPUs (AMD EPYC, Intel Xeon)."]}